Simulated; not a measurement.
{"formula": "LiSr3MoO6", "space_group": "C2/c", "property": "band gap and magnetic moments under pressure", "method": {"name": "r²SCAN+U (U = 2.7 eV on Mo), from cells of slightly less and more volume with the shape and atoms relaxed, at 0 K", "program": "dft", "known_error": "In our tests of r²SCAN on nine mostly stiff crystals without moments, the gap's dE/d ln V was on average 1.0 eV from the measured one and its dE/dP 7 meV per GPa, though a soft crystal's error per GPa can be many times that, and those tests say nothing of a magnet's slopes."}, "notes": ["The remaining notes are on the crystal's structure and ground state.", "The gap in r²SCAN+U may be too narrow, but a U on Mo or W can also open a gap in a crystal that is really a metal.", "r²SCAN+U can choose the wrong magnetic order, or give one to a crystal that really has none.", "A U can give moments to a compound with one d electron that really has none, as it does the metal SrVO₃, and VO₂, whose ions really pair.", "With a U, an order of the d orbitals can distort a crystal far more than it really does."], "values": {"gap_slope_with_pressure_meV_per_GPa": -15.8, "gap_slope_with_log_volume_eV": 1.62, "least_direct_gap_slope_with_log_volume_eV": 1.6, "log_moment_slope_with_log_volume": 0.16, "hydrostatic_bulk_modulus_GPa": 103}, "structure": {"cell": {"a": 9.443, "b": 9.795, "c": 6.598, "beta": 93.95}, "sites": [["Li", "4e", 0, 0.7389, 0.25], ["Sr", "4e", 0, 0.3945, 0.25], ["Sr", "8f", 0.1748, 0.0699, 0.3941], ["Mo", "4c", 0.25, 0.25, 0], ["O", "8f", 0.0654, 0.1526, 0.0398], ["O", "8f", 0.1363, 0.4164, 0.9124], ["O", "8f", 0.2388, 0.1889, 0.7237]], "relaxed_in": "r²SCAN+U (U = 2.7 eV on Mo)", "starting_structure": "a guess, made by putting other elements into another crystal's structure, and relaxing or resizing it with learned potentials"}, "ground_state": {"method": "r²SCAN+U", "program": "dft", "energy_above_hull_meV_per_atom": 0, "band_gap_eV": 1.1, "magnetic_order": "ferromagnetic"}, "notes_on_the_results": {"notes": ["With 2% less and more volume (steps of 0.02 in ln V), and the shape and atoms relaxed, in the same magnetic order, the pressure changes by +2.14 and −1.96 GPa, which is a bulk modulus of 103 GPa. Each 1% of volume changes a by 0.34%, b by 0.30% and c by 0.36%, and the angles too.", "The r²SCAN+U gap changes by −32 meV when squeezed and by +32 meV when stretched, so dE/d ln V is 1.62 eV and dE/dP is −15.8 meV per GPa.", "The least direct gap changes by −32 meV when squeezed and by +32 meV when stretched, so its dE/d ln V is 1.60 eV and its dE/dP is −15.6 meV per GPa.", "The integral of the spin density's size, which is 0.11 μB per atom, changes by −0.31% when squeezed and by +0.31% when stretched, so d ln m/d ln V is 0.16. The net moment doesn't change.", "The remaining notes are on the crystal's structure and ground state.", "The crystal's relaxation began in space group R-3c with 22 atoms in the primitive cell, and didn't keep that symmetry."]}, "run_times": {"this_property": ["r²SCAN+U relaxation in a fixed cell, 7 runs (22 atoms, 128 k-points, spin-polarised): from 65 s to 3.9 min (both of those: 5 steps) on 16 vCPUs (Intel Xeon), summing to 14 min.", "r²SCAN+U single point with band energies, 3 runs (22 atoms, 128 k-points, bands at 47 k-points, spin-polarised): 27 to 54 s each on 16 vCPUs (Intel Xeon), summing to 2.0 min.", "Together these used 4.3 vCPU-hours."]}}